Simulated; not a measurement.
{"formula": "YbSb2S4", "space_group": "Pnma", "property": "surface energy and work function", "of": {"face": "(1 0 1)", "termination": "S, with Sb at 0.83 Å beneath it as cut"}, "method": {"name": "r²SCAN on a slab", "program": "dft", "known_error": "In our r²SCAN tests on four faces of Fe and Ni, work functions were 0.25 to 1.0 eV too low, and Fe's mean surface energy matched measurement; other magnets' are untested."}, "notes": ["The slab was started in the crystal's magnetic order, and no other was tried at the face.", "Its f electrons can settle in other orbitals than the crystal's, which isn't checked directly. In our tests that moved a metal's surface energy by about 0.1 J/m², and made an oxide's far too high.", "The surface stress is rough: in our test on one face of a metal, it went from 0.8 to 1.9 N/m with the mesh and the thickness.", "Layers, chains or molecules can stay where the learned potential left them, with forces under the limit, so the outer atoms' moves are unsure.", "The moments are sizes, for each element's outermost atoms, however deep those lie. Each is within a sphere whose radius is about 0.4 of its atom's shortest bond, so a change in that bond at the face changes the value by that alone.", "The cut isn't flat, but goes round some atoms.", "The cut breaks 2.8 Yb–S (3.02 Å) bonds per nm², besides 2.8 Sb–S (3.24 Å) contacts, for the two new faces together.", "The slab is bare and stoichiometric. A learned potential (PET-OMat) chose its cut and starting positions, from which r²SCAN relaxed it, with its middle held. A reconstruction may have been missed, and no other thickness was tried.", "The values leave out spin–orbit coupling.", "The remaining notes are on the crystal's structure and ground state.", "r²SCAN binds trivalent Yb too weakly, by about 0.6 eV for each Yb atom beyond its usual error, and divalent YbCl₂ by 0.4, in our tests against measurement. It also puts Yb's filled 4f levels too high, which narrows the gap of a compound of divalent Yb or closes it."], "caution": "The crystal's structure or ground state is in some doubt; see the notes after the results.", "values": {"surface_energy_J_per_m2": 0.16, "work_function_eV": 4.87, "tensile_surface_stress_averaged_over_directions_N_per_m": 0.0, "outer_atoms_move_out_from_slab_middle_A": {"S": 0.31}, "moment_within_spheres_of_topmost_atoms_μB": {"Yb": 0.51}, "their_moment_within_spheres_in_the_crystal_μB": {"Yb": 0.49}}, "structure": {"cell": {"a": 12.37, "b": 3.718, "c": 14.744}, "sites": [["Yb", "4c", 0.224, 0.25, 0.1492], ["Sb", "4c", 0.3588, 0.25, 0.4447], ["Sb", "4c", 0.4498, 0.25, 0.8748], ["S", "4c", 0.1838, 0.25, 0.5267], ["S", "4c", 0.2785, 0.25, 0.7909], ["S", "4c", 0.4366, 0.25, 0.5959], ["S", "4c", 0.4564, 0.25, 0.2116]], "relaxed_in": "r²SCAN", "starting_structure": "a calculated one from the Materials Project", "slab": {"atoms": 56, "thickness_A": 19.0, "surface_cell": {"a": 3.72, "b": 19.25, "gamma": 90.0}}}, "ground_state": {"method": "r²SCAN", "program": "dft", "energy_above_hull_meV_per_atom": 64, "magnetic_order": "antiferromagnetic", "kind_of_order_is_decided_in_this_method": false}, "notes_on_the_results": {"notes": ["The remaining notes are on the crystal's structure and ground state.", "The crystal's relaxation moved far from the starting structure.", "The magnetic order is undecided, since the lowest states are too close to rank with confidence. Only some starts reach its moments, and DFT often gives such a metal moments that the real one lacks, so this one's may not be real.", "With an open 4f shell on Yb, the crystal may really have a gap: in our tests r²SCAN left none in NaYbS₂, to which HSE06 gave 2.2 eV."]}, "run_times": {"this_property": ["The learned potential PET-OMat, first guess at the structure, which DFT may not use (28 atoms): 9 s on 4 vCPUs (AMD EPYC).", "The learned potential PET-OMat, screening and relaxations of candidate slabs, 4 runs: from 65 s (at most 96 atoms, 1 face) to 5.8 min (at most 96 atoms, 8 faces) on 16 vCPUs, summing to 12 min.", "r²SCAN relaxation in a fixed cell, 3 runs (spin-polarised, cell with vacuum, 8 steps): from 2.5 min (28 atoms, 30 k-points) to 7.7 min (56 atoms, 20 k-points) on 16 vCPUs (Intel Xeon), summing to 14 min.", "r²SCAN single point, 6 runs (spin-polarised): from 90 s (28 atoms, 75 k-points, cell with vacuum) to 5.1 min (28 atoms, 60 k-points, cell with vacuum) on 16 vCPUs (Intel Xeon), summing to 25 min.", "Together these used 14 vCPU-hours.", "These runs were for 3 cuts of its faces together."]}}